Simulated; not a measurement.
{"formula": "InSiTe", "space_group": "R-3m", "property": "point defect", "of": {"defect": "O on Te's site"}, "method": {"name": "HSE06 supercell at one k-point, with the atoms held where r²SCAN+rVV10 left them after a search in PBEsol, and corrected for its size", "program": "VASP 6.6.1, with our DFT code for the band gap and the permittivities, and pydefect 0.10.1 for the correction"}, "notes": ["Charges from +2 to −2 were calculated, in a supercell of 48 atoms whose images lie 10.9 Å apart. There, at one mean-value k-point, away from Γ, VASP relaxed 17 defect structures with PBEsol, and then, with r²SCAN+rVV10, the best at each charge that the defect held. A relaxation stops, often at its first step in the second functional, once it is predicted to gain under 4 meV more in the first or 8 meV in the second, and that gain is counted. One that runs out of steps may have up to 50 meV left. The size correction (after Kumagai and Oba) uses a static permittivity of 9.0 to 12.2 by axis.", "An electron that might trap itself beside it wasn't sought. Only the nearest neighbours are listed, so longer bonds may be left out.", "The remaining notes are on the crystal's structure and ground state.", "Without spin–orbit coupling, a narrow gap in r²SCAN+rVV10 of a compound of Sb, Te, Hg or Tl can be too wide as well as too narrow.", "With spin–orbit coupling a gap in r²SCAN+rVV10 is usually too narrow, so it needn't be nearer the real one than the gap without."], "caution": "The crystal's structure or ground state is in some doubt; see the notes after the results.", "values": {"host_band_gap_eV": 0.9, "stable_charges": [0], "transition_levels": []}, "structure": {"cell": {"a": 4.104, "c": 36.788}, "sites": [["In", "6c", 0, 0, 0.2463], ["Si", "6c", 0, 0, 0.1761], ["Te", "6c", 0, 0, 0.3799]], "relaxed_in": "r²SCAN+rVV10", "starting_structure": "a guess, made by putting other elements into a structure that a learned potential had relaxed, and scaling its cell"}, "ground_state": {"method": "r²SCAN+rVV10", "program": "our DFT code", "energy_above_hull_meV_per_atom": 100, "magnetic_order": "none"}, "notes_on_the_results": {"notes": ["VASP then ran HSE06 on one of the defect's structures and on the perfect cell, with the atoms held. Those are the states that were stable in r²SCAN or might become so, and the hybrid hasn't tested any other charge. The valence-band top is the perfect cell's highest level, moved by r²SCAN's step from its k-point to the true top, and the gap of 0.9 eV is HSE06's by our DFT code. These values leave out spin–orbit coupling, which narrows the ground state's gap by 0.11 eV.", "The defect is neutral at every Fermi level, with no level found in the gap. No positive state was found to be stable in the gap. No negative state was found to be stable in the gap.", "Counting from the valence-band top, the study from r²SCAN+rVV10's energies, in the same gap, has no level in the gap.", "At a charge of 0, it has 3 In at 2.15 Å, where Te had 3 In at 2.80 Å, and lies 1.1 Å off the site.", "The remaining notes are on the crystal's structure and ground state.", "The crystal's relaxation moved far from the starting structure."], "on_the_method": {"known_error": "This sort of defect wasn't checked systematically, but donors' levels deeper than 0.1 eV were 0.3 eV from measured ones on average, and anion vacancies' 0.5 eV."}}, "run_times": {"this_property": ["Our DFT code, r²SCAN single point, 2 runs (6 atoms): 5 s (256 k-points) and 7 s (64 k-points) on 4 vCPUs (AMD EPYC).", "Our DFT code, r²SCAN single point with band energies, 2 runs (6 atoms, 128 k-points): 5 s (bands at 3 k-points) and 8 s (bands at 89 k-points) on 4 vCPUs (AMD EPYC).", "Our DFT code, HSE06 single point with band energies (6 atoms, 100 k-points, bands at 1 k-point): 41 s on 16 vCPUs (AMD EPYC).", "Our DFT code, r²SCAN single point with band energies (6 atoms, 98 k-points, bands at 4 k-points): 6 s on 4 vCPUs (AMD EPYC).", "Our DFT code, r²SCAN DFPT Γ-point phonons, permittivity and Born charges with their ground state (6 atoms, 256 k-points, further k-points of its own for the field's response): 70 s on 16 vCPUs (AMD EPYC).", "pydefect, finite-size charge corrections, 15 runs: 2 to 4 s each on 4 vCPUs, summing to 41 s.", "Its runs, timed or not, include those on the perfect crystal, and the semilocal search for the defect's structures."]}}